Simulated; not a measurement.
{"film": "Rh", "face": "Rh(211)", "precursor": "RhCp(CO)2", "co_reactants": ["H2"], "abbreviations": {"CpH": "cyclopentadiene, C5H6", "Cp": "cyclopentadienyl, C5H5"}, "about": "A calculated cycle of thermal atomic layer deposition (ALD), in growth on one face of the film itself, so it says nothing of nucleation on another material. Its values are calculated, and use a measurement only where they say so. The precursor and the process may never have been tried, and volatility wasn't calculated. * marks an adsorbed species, (g) a gas and (s) a solid. Formulas show which atoms are joined, and no multiple bonds.", "caveat": "In rev-vdW-DF2's tests of this slab with Cl, CO and an adatom, a finer k-mesh than the energies' moved an energy of adsorption by up to 0.02 eV (1.3%), a wider cell (where the site was the same) by 0.006 eV (0.4%), and more held layers by 0.03 eV (1.7%), where the percentages are of those energies' mean size. The clean slab has no moment in rev-vdW-DF2, but r²SCAN+rVV10 has a magnetic state that is 2 meV an atom lower, which isn't used.", "series": ["Thermal ALD on Rh(211) with H2, in which the metal's precursor changes", "Thermal ALD on Rh(211) from RhCp(CO)2, in which the co-reactant changes", "Thermal ALD from RhCp(CO)2 and H2, in which the film or its face changes"], "conditions": "RhCp(CO)2 at 10 Pa for 2 s, then H2 at 100 Pa for 10 s, each followed by 5 s in vacuum.", "method": {"slab": "The slab was cut from the crystal at rev-vdW-DF2's lattice (a = 3.811 Å), and is 8.4 Å thick, with its lowest 50% of atoms held. It has (111) terraces three atoms wide, between (100) steps.", "dft": "Plane-wave PAW DFT in our DFT code. Each adsorbed fragment and each step was calculated alone on a slab about 11 to 14 Å wide. Learned potentials proposed poses and paths, and rev-vdW-DF2 gave the structures and the adsorbates' harmonic vibrations. r²SCAN+rVV10, optB88-vdW and RPBE are single points on those. optB88-vdW is close kin to rev-vdW-DF2, so their agreement shows little. RPBE has no dispersion, and can leave a molecule unbound on those structures, which acts as a false barrier to its landing, so its kinetics means little for bulky precursors.", "network": "The steps were listed by rule: the loss of each ligand, the scissions of small fragments, chosen transfers of H and of ligands, and the ways to volatile products. A step outside that list may be faster. A metal complex or silane that any of our cycles doses is taken only in the pose in which it lands, even where a step makes it on the face. Some have a form that is lower by 0.2 to about 2 eV, so such a step can be far too slow. A larger ligand breaks down only by the one or two routes that a rough search with the learned potential PET-MAD found easiest, and takes H in one order. That choice matters: for one Ru precursor, adding other cycles' carbon fragments cut the growth 7 to 600 times, and the precursor's own deposition thousands of times.", "rates": "Harmonic transition-state theory, on the adsorbates' own modes less a saddle's lowest, with those under 50 cm⁻¹ raised to that, and ideal gases with their full entropy. There's no tunnelling, and equivalent paths count once. Diffusion and a molecule's landing in its adsorbed state are assumed to have no barrier. An atom joins or leaves a solid, with no barrier, as a bare adatom. On a flat face a lone one usually lies well above the solid, so the last ligand may leave more easily at a real step or island. A metal atom can also do so with one of the face's O, as at a kink, and in a further run with one halogen. Either can give etching, which may or may not be real. Where DFT's layers of a compound film's own elements, or of Al or Zn, gather into islands, atoms also pass straight between those and the solids, which can speed etching as well as growth, though a step's values are a lone adatom's. Other atoms first have to leave theirs.", "simulation": "Our own mean-field rate equations, with 15 sites a nm² and nothing fitted to measurements, ran from the clean face for up to 100 cycles. Residues can go on building up for thousands, so even a growth that isn't marked as still changing may later fall, or stop. By-products never return, one with a metal, Si or B but no C or H leaves no faster than its vapour pressure in that functional allows (where it isn't also a reactant, and the calculated solids and 100 Pa of O2 can make it up; RPBE's is often many powers of ten above the others', and can give false etching), and the face keeps its structure. In a cycle, residues stay on top and block the face, and a solid that their chemical potentials favour is only noted. The precursor was also run by itself, on the steps that all its cycles on this face share, and once more with its metal's carbides, nitrides, oxides and phosphides free to grow and one atomic layer of the film within reach. Any carbon of its own can also become graphite, with no barrier, in a third such run, and in no other. In those three its own O, and its N except on a nitride, are crowded as its other fragments are. No other solid has a surface of its own, so the model can miss the growth of an oxide that ends a real window. The cycles ended sooner only where they repeated exactly, or were very slow to integrate. Any others are marked as still changing if their deposit varied by over 5% plus 0.005 atoms a nm² in the last 30, unless they swing. A swing's mean can depend on the time steps. Bare foreign adatoms that are under 1e-20 a site name no solid, unless the face also holds islands of them, or bare carbon chains.", "crowding": "A fragment's binding weakens as in DFT's layers of it, or of one with the same two or more atoms other than H, and steeply beyond the densest, which a small cell can make too sharp for a large ligand. Any other, and NH3, is raised by the layer's spreading pressure times its van der Waals footprint, and if it's volatile by at most its binding. Any attraction in DFT's layers is left out, unless single atoms gather into islands. A gas with a calculated vapour pressure counts as volatile above 1e-4 Pa, a sharp switch that can itself start or stop the growth. Only this cycle's own layers lend their curves, so another cycle on this face may crowd the same fragment differently. A molecule that may lie on top of the layer takes almost no room, so one that evaporates slowly can pile up past a layer. A metal complex's saddle is raised as its reactants are, and any other by the mean of its two sides. There are no hydrogen bonds between unlike species, so NH3 and H2O are hindered too much. In 5678 of our rev-vdW-DF2 calculations of a fragment or a saddle in a layer of another, made after this rule was chosen, the mean rise was 0.52 eV, and 0.80 eV by this rule, whose mean error was 0.50 eV (77% of the rises' mean size). 40% of those layers were of O, CO, Cl or F, and 75% on pure metals. A full layer can jam, since a step's products need their whole size in it, which can give a false lack of growth. Growth can be very sensitive to those sizes: making one residue 7% smaller cut one cycle's a hundredfold, and giving fragments that differ only in H their own sizes, in place of one, moved some onsets by over 200 K, in several functionals alike. The model also assumes that H crowds only H, that bare metal atoms crowd only each other, that a co-reactant's own O, N, halogen, Si, B, Al or Zn species crowd only each other (but for O beside a halide or oxide precursor), and that all the rest crowd each other. In DFT's layers those groups do crowd each other. The assumption stands in for a real layer's defects and for reactions on top of it, so the groups' amounts can add up to more than a real face holds. One further run has a single group. Where a layer was calculated in two cells, and its lone fragment binds more strongly in the wider one than in the narrower, that gain is left out, as is any smaller repulsion."}, "checks_against_measurements": ["This model missed our pass mark against published processes (70% of each outcome right, and temperatures within 50 K, better than guessing their median and 75% in order). So did an earlier version, whose cases guided its changes. It ran at its own doses, on flat faces, and is fitted to no case, but wasn't built blind to any. Growth counted, self-limited or not, at any temperature that the paper tried, unless one foreign solid stayed favoured. The figures are rev-vdW-DF2's. Its new cases are too few for a pass. Of 6 processes that grew the metal, it grew it in 3, but all of those are just old cases with one more dose. In 6 that grew an oxide or a nitride, it grew no metal, but nothing else either. For 7 precursors, its temperatures of decomposition were a mean 219 K from the published ones (42% of the absolute temperature; +162 K with its sign), or 120 K (23%; +40 K) if their carbon can become graphite, against 85 K for guessing their median. Many of the published ones are only upper bounds, and one is disputed. On the old cases, which are no test of the changes, it grew the metal in 19 of the 24 that did (RPBE in 4, and rev-vdW-DF2 in 2 if every adsorbate crowds every other), and wrongly in 3 of the 11 that didn't. It was off by 78 K (16%; +58 K) in 18 lowest reported temperatures of growth, against 47 K for guessing, and by 267 K (50%; +255 K) in 8 of decomposition, or 126 K (24%; +37 K) with graphite, against 86 K. Temperatures outside 50 to 650 °C count as those ends, and without graphite 9 of the 15 precursors didn't decompose below 650 °C. Most of the processes that grew the metal burn the ligands of Ru, Rh or Ir, and none confirms the model's growth from a chloride, or of a silicide or an aluminide.", "Against the tabulated enthalpies of 26 whole reactions of 12 precursors (halides, carbonyls and RuO₄), for each molecule of precursor, the mean absolute error was 1.57 eV (47% of the mean size) in rev-vdW-DF2, 1.59 (47%) in r²SCAN+rVV10, 1.94 (57%) in optB88-vdW and 1.76 (52%) in RPBE. Every one was too far uphill in every method, so the methods' spread doesn't show this error. VASP repeated three of them in all but RPBE, and was a further 0.05 to 0.36 eV uphill (2% to 13% of the error). In rev-vdW-DF2, 93 differences between them of over 0.3 eV (5.1 on average) were 15% off, and 95% had the right sign. So rev-vdW-DF2 missed our pass mark (0.5 eV and 15%). For 3 that burn two precursors' ligands, the mean absolute error was 5.53 eV (8.9% of the mean size) in rev-vdW-DF2, 4.46 (7.1%) in r²SCAN+rVV10, 5.67 (9.1%) in optB88-vdW and 4.88 (7.8%) in RPBE. So rev-vdW-DF2 missed our pass mark (the same).", "Against 15 barriers of small molecules on Ru, Rh, Ir and NiAl, derived from measurements (three are those of functionals that match molecular beams, one of them RPBE), the mean absolute error was 0.41 eV (46% of the mean size) in rev-vdW-DF2, 0.50 (55%) in r²SCAN+rVV10, 0.35 (39%) in optB88-vdW and 0.16 (18%) in RPBE. On average rev-vdW-DF2 put the 7 from the gas 0.56 eV (77%) too low, the 5 splittings on the surface 0.29 eV (31%) too low and the 3 recombinations 0.28 eV (22%) too high. In rev-vdW-DF2, 29 differences between them of over 0.2 eV (0.87 on average) were 58% off, and 86% had the right sign. So rev-vdW-DF2 missed our pass mark (0.2 eV and 25%, with differences under 50% off and 85% right in sign). RPBE met it. Trends between faces are barely tested. No measured case had a halogen, a precursor or a large ligand, or was on Mo or a silicide.", "Against 9 binding energies of H, O and small molecules on Ru, Rh and Ir, derived from measurements, the mean absolute error was 0.33 eV (29% of the mean size) in rev-vdW-DF2, 0.49 (43%) in r²SCAN+rVV10, 0.33 (29%) in optB88-vdW and 0.29 (25%) in RPBE. In rev-vdW-DF2, all of them were too strong. RPBE's error is mostly that of NH₃ and two alkanes, which it binds too weakly or not at all. In rev-vdW-DF2, 7 differences between them of over 0.2 eV (0.61 on average) were 25% off, and 100% had the right sign. So rev-vdW-DF2 missed our pass mark (0.2 eV and 25%, with differences under 50% off and 85% right in sign). Trends between faces are barely tested. No measured case had a halogen, a precursor or a large ligand, or was on Mo or a compound."], "this_network": {"fragments": 55, "steps": {"with a saddle": 78, "with no saddle on their lowest proposed path": 2, "with an estimated top": 1}, "layers": 12}, "how_steps_are_given": "Each functional's list is the reaction energy and the barrier (electronic, in eV), and log10 of the rate constant per second at 200, 300 and 400 °C. All are for the bare face, and count from reactants that lie apart, so crowding changes them. A rate is the constant times each reactant's coverage, and a landing's is for one site at its dose's pressure. The bonds and the prefactor are rev-vdW-DF2's, and the prefactor goes with the electronic barrier at 300 °C. The lists of fastest steps rank only scissions, chosen transfers and desorption, and not additions or most other reverse steps, which may be faster.", "cycle": {"simulation": "rev-vdW-DF2's at 350 °C", "outcome": "self-limited growth", "its last cycle's balance for each Rh atom, to two figures, without traces but with side reactions, which an endless supply of gas can make huge": "RhCp(CO)2(g) + 6.5 H2(g) → Rh(s) + 0.26 C2H4(g) + 0.15 C2H2(g) + 2 CO(g) + 4.2 CH4(g)", "route": "One closed route along that cycle's net flows, for one unit of Rh. Others run beside it, so its net reaction needn't be the balance.", "net": {"reaction": "RhCp(CO)2(g) + 15/2 H2(g) → Rh(s) + 2 CO(g) + 5 CH4(g)", "electronic energy, and free energy at 200, 300 and 400 °C with each gas at 1 bar, in eV": {"rev-vdW-DF2": [-4.65, -3.1, -2.99, -2.86], "r²SCAN+rVV10": [-5.3, -3.74, -3.64, -3.51], "optB88-vdW": [-4.71, -3.15, -3.05, -2.91], "RPBE": [-5.15, -3.6, -3.49, -3.36]}, "agreement": "The functionals agree on the sign at 300 °C, where they differ by up to 0.65 eV, or 20% of its mean size.", "by_other_methods": {"about": "Enthalpy at 298 K, partly from measurement. The gases and the solid's free atoms are in each method, in Gaussians, with rev-vdW-DF2's vibrations. The atoms condense by their elements' measured enthalpies of sublimation (CRC Handbook, 2000), and a compound forms from its elements in rev-vdW-DF2. It has no spin–orbit coupling, whose lowering of a heavy atom would put deposition further downhill. No rate or simulation uses it. Against the tabulated enthalpies of 12 reductions of gaseous halides and oxides by H₂, the mean absolute error was 0.46 eV (20% of the mean size) in ωB97M-V, 0.55 (23%) in ωB97M(2) and 0.35 (15%) in CCSD(T). So ωB97M-V missed our pass mark (0.5 eV and 15%). On the 26 reactions by which the slabs' methods were checked, the mean absolute error was 0.72 eV (21% of the mean size) in ωB97M-V, 0.85 (25%) in ωB97M(2) and 0.32 (9.4%) in CCSD(T). On the 3 that burn ligands, the mean absolute error was 1.68 eV (2.7% of the mean size) in ωB97M-V, 1.68 (2.7%) in ωB97M(2) and 0.32 (2.1%) in CCSD(T) (on the 1 that gave a value). No scored case had Rh or Ir.", "enthalpy_at_25_°C_eV": {"CCSD(T)": -4.6, "ωB97M-V": -5.24, "ωB97M(2)": -4.49}}}, "doses": [{"dose": "RhCp(CO)2", "sum": "RhCp(CO)2(g) → Rh(s) + CCHCHCHC* + 2 CO(g) + H2(g)", "steps": [{"step": "RhCp(CO)2(g) → RhCp(CO)2*", "rev-vdW-DF2": [-4.8, 0.0, 3.7, 3.7, 3.7], "r²SCAN+rVV10": [-5.38, 0.0, 3.7, 3.7, 3.7], "optB88-vdW": [-4.64, 0.0, 3.7, 3.7, 3.7], "RPBE": [-2.58, 0.0, 3.7, 3.7, 3.7]}, {"step": "RhCp(CO)2* → RhCp(CO)* + CO*", "rev-vdW-DF2": [-0.29, 0.18, 11.1, 11.4, 11.7], "r²SCAN+rVV10": [-0.33, 0.18, 11.1, 11.4, 11.7], "optB88-vdW": [-0.32, 0.16, 11.3, 11.6, 11.8], "RPBE": [-0.39, 0.13, 11.6, 11.9, 12.1], "bonds_at_the_saddle": "Rh–C 2.52 Å", "log10_prefactor": 13.0}, {"step": "RhCp(CO)* → Rh(Cp)* + CO*", "rev-vdW-DF2": [-0.15, 0.36, 9.3, 9.9, 10.4], "r²SCAN+rVV10": [-0.14, 0.35, 9.4, 10.1, 10.5], "optB88-vdW": [-0.15, 0.37, 9.3, 9.9, 10.4], "RPBE": [-0.25, 0.34, 9.6, 10.2, 10.6], "bonds_at_the_saddle": "Rh–C 2.70 Å", "log10_prefactor": 13.1}, {"step": "Rh(Cp)* → Rh* + (Cp)*", "rev-vdW-DF2": [0.12, 0.44, 8.0, 8.8, 9.4], "r²SCAN+rVV10": [0.14, 0.46, 7.9, 8.7, 9.3], "optB88-vdW": [0.11, 0.43, 8.1, 8.9, 9.5], "RPBE": [0.16, 0.58, 6.6, 7.6, 8.4], "bonds_at_the_saddle": "Rh–C 2.90 Å", "log10_prefactor": 12.7}, {"step": "(Cp)* → cyclo[CCHCHCHCH]* + H*", "rev-vdW-DF2": [0.12, 0.76, 6.8, 8.0, 8.8], "r²SCAN+rVV10": [-0.07, 0.64, 8.1, 9.1, 9.7], "optB88-vdW": [0.25, 0.91, 5.2, 6.7, 7.7], "RPBE": [0.53, 1.18, 2.4, 4.4, 5.7], "bonds_at_the_saddle": "C–H 1.58 Å", "log10_prefactor": 14.7}, {"step": "cyclo[CCHCHCHCH]* → cyclo[CCCHCHCH]* + H*", "rev-vdW-DF2": [0.24, 0.83, 5.5, 6.8, 7.7], "r²SCAN+rVV10": [0.27, 0.91, 4.6, 6.1, 7.1], "optB88-vdW": [0.27, 0.9, 4.8, 6.2, 7.3], "RPBE": [0.31, 0.83, 5.5, 6.8, 7.8], "bonds_at_the_saddle": "C–H 1.57 Å", "log10_prefactor": 14.1}, {"step": "cyclo[CCCHCHCH]* → CCHCHCHC*", "rev-vdW-DF2": [-1.0, 0.44, 9.0, 9.8, 10.3], "r²SCAN+rVV10": [-1.07, 0.44, 9.1, 9.8, 10.4], "optB88-vdW": [-1.0, 0.48, 8.6, 9.4, 10.0], "RPBE": [-1.07, 0.36, 9.9, 10.5, 10.9], "bonds_at_the_saddle": "C–C 1.85 Å", "log10_prefactor": 13.7}, {"step": "CO* → CO(g)", "times": "2", "rev-vdW-DF2": [2.17, 2.17, -6.7, -2.8, -0.1], "r²SCAN+rVV10": [2.37, 2.37, -8.8, -4.5, -1.6], "optB88-vdW": [2.11, 2.11, -6.1, -2.3, 0.3], "RPBE": [1.76, 1.76, -2.3, 0.9, 3.0], "log10_prefactor": 16.3}, {"step": "2 H* → H2*, with no saddle by assumption", "note": "Many starts of H2* fell apart as they relaxed on the learned potential PET-MAD, so the simulation lets it split and rejoin with no saddle, beside any path that has one. DFT didn't test that.", "reaction_energy_eV": {"rev-vdW-DF2": 0.54, "r²SCAN+rVV10": 0.6, "optB88-vdW": 0.52, "RPBE": 0.48}}, {"step": "H2* → H2(g)", "rev-vdW-DF2": [0.59, 0.59, 8.3, 9.3, 10.0], "r²SCAN+rVV10": [0.75, 0.75, 6.5, 7.8, 8.7], "optB88-vdW": [0.52, 0.52, 9.0, 9.8, 10.4], "RPBE": [0.38, 0.38, 10.5, 11.1, 11.5], "log10_prefactor": 14.4}, {"step": "Rh* → Rh(s)", "reaction_energy_eV": {"rev-vdW-DF2": -0.4, "r²SCAN+rVV10": -0.39, "optB88-vdW": -0.38, "RPBE": -0.34}}]}, {"dose": "H2", "sum": "CCHCHCHC* + 17/2 H2(g) → 5 CH4(g)", "steps": [{"step": "CCHCHCHC* → CHCHC* + CHC*", "rev-vdW-DF2": [-0.08, 1.17, 1.4, 3.5, 5.0], "r²SCAN+rVV10": [-0.24, 1.15, 1.6, 3.7, 5.1], "optB88-vdW": [-0.01, 1.24, 0.7, 2.9, 4.4], "RPBE": [-0.09, 1.22, 0.9, 3.0, 4.6], "bonds_at_the_saddle": "C–C 2.01 Å", "log10_prefactor": 13.8}, {"step": "CHCHC* → CHC* + CH*", "rev-vdW-DF2": [-0.37, 1.21, 0.7, 2.9, 4.4], "r²SCAN+rVV10": [-0.51, 1.26, 0.2, 2.5, 4.1], "optB88-vdW": [-0.24, 1.28, -0.1, 2.3, 3.9], "RPBE": [-0.22, 1.25, 0.3, 2.5, 4.1], "bonds_at_the_saddle": "C–C 1.70 Å", "log10_prefactor": 13.5}, {"step": "H2(g) → H2*", "times": "17/2", "rev-vdW-DF2": [-0.59, 0.0, 5.8, 5.7, 5.7], "r²SCAN+rVV10": [-0.75, 0.0, 5.8, 5.7, 5.7], "optB88-vdW": [-0.52, 0.0, 5.8, 5.7, 5.7], "RPBE": [-0.38, 0.0, 5.8, 5.7, 5.7]}, {"step": "CHC* → CH* + C*", "times": "2", "rev-vdW-DF2": [-0.02, 1.45, -1.7, 0.9, 2.8], "r²SCAN+rVV10": [-0.16, 1.52, -2.4, 0.3, 2.3], "optB88-vdW": [0.11, 1.52, -2.4, 0.3, 2.3], "RPBE": [0.09, 1.49, -2.1, 0.6, 2.5], "bonds_at_the_saddle": "C–C 1.91 Å", "log10_prefactor": 13.7}, {"step": "H2* → 2 H*, with no saddle by assumption", "times": "17/2", "note": "Many starts of H2* fell apart as they relaxed on the learned potential PET-MAD, so the simulation lets it split and rejoin with no saddle, beside any path that has one. DFT didn't test that.", "reaction_energy_eV": {"rev-vdW-DF2": -0.54, "r²SCAN+rVV10": -0.6, "optB88-vdW": -0.52, "RPBE": -0.48}}, {"step": "C* + H* → CH*", "times": "2", "rev-vdW-DF2": [0.16, 0.88, 4.0, 5.6, 6.7], "r²SCAN+rVV10": [0.24, 0.96, 3.1, 4.9, 6.1], "optB88-vdW": [0.09, 0.9, 3.7, 5.4, 6.5], "RPBE": [0.11, 0.88, 3.9, 5.5, 6.7], "bonds_at_the_saddle": "C–H 1.37 Å", "log10_prefactor": 13.3}, {"step": "CH* + H* → CH2*", "times": "5", "rev-vdW-DF2": [0.55, 0.77, 4.7, 6.1, 7.2], "r²SCAN+rVV10": [0.7, 0.88, 3.5, 5.2, 6.3], "optB88-vdW": [0.4, 0.73, 5.1, 6.5, 7.5], "RPBE": [0.29, 0.64, 6.1, 7.3, 8.2], "bonds_at_the_saddle": "C–H 1.49 Å", "log10_prefactor": 12.9}, {"step": "CH2* + H* → CH3*", "times": "5", "rev-vdW-DF2": [0.07, 0.48, 7.8, 8.7, 9.4], "r²SCAN+rVV10": [0.1, 0.51, 7.4, 8.4, 9.1], "optB88-vdW": [0.07, 0.49, 7.7, 8.6, 9.3], "RPBE": [0.03, 0.45, 8.0, 8.9, 9.6], "bonds_at_the_saddle": "C–H 1.68 Å", "log10_prefactor": 12.9}, {"step": "CH3* + H* → CH4*", "times": "5", "rev-vdW-DF2": [0.29, 0.75, 5.5, 6.9, 8.0], "r²SCAN+rVV10": [0.37, 0.85, 4.5, 6.1, 7.3], "optB88-vdW": [0.2, 0.73, 5.7, 7.2, 8.2], "RPBE": [0.08, 0.65, 6.6, 7.9, 8.8], "bonds_at_the_saddle": "C–H 1.56 Å", "log10_prefactor": 13.5}, {"step": "CH4* → CH4(g)", "times": "5", "rev-vdW-DF2": [0.24, 0.24, 11.2, 11.5, 11.7], "r²SCAN+rVV10": [0.36, 0.36, 9.9, 10.4, 10.8], "optB88-vdW": [0.25, 0.25, 11.1, 11.4, 11.6], "RPBE": [-0.14, 0.0, 13.0, 13.1, 13.1], "log10_prefactor": 13.6}]}]}, "competing_reactions": {"fastest_steps_of_each_reactant_and_ligand": {"RhCp(CO)2*": [{"step": "RhCp(CO)2* → RhCp(CO)* + CO*", "values": "as above"}, {"step": "RhCp(CO)2* → Rh(CO)2* + (Cp)*", "note": "Its lowest proposed path had no saddle. Any further barrier is the height of a pose on that path over the lowest one.", "rev-vdW-DF2": [-0.16, 0.31, 10.7, 11.4, 11.9], "r²SCAN+rVV10": [-0.19, 0.36, 10.1, 10.9, 11.5], "optB88-vdW": [-0.18, 0.23, 11.6, 12.1, 12.5], "RPBE": [-0.25, 0.14, 12.5, 12.8, 13.1], "log10_prefactor": 14.1}, {"step": "RhCp(CO)2* → Rh(cyclo[CCHCHCHCH])(CO)2* + H*", "rev-vdW-DF2": [0.12, 0.51, 8.5, 9.3, 9.9], "r²SCAN+rVV10": [0.08, 0.52, 8.4, 9.2, 9.8], "optB88-vdW": [0.16, 0.56, 8.0, 8.9, 9.5], "RPBE": [0.3, 0.59, 7.6, 8.6, 9.3], "bonds_at_the_saddle": "C–H 1.79 Å", "log10_prefactor": 13.8}, {"step": "RhCp(CO)2* → RhCp(CO)2(g)", "rev-vdW-DF2": [4.8, 4.8, -32.6, -23.7, -17.5], "r²SCAN+rVV10": [5.38, 5.38, -38.8, -28.8, -21.8], "optB88-vdW": [4.64, 4.64, -31.0, -22.3, -16.3], "RPBE": [2.58, 2.58, -9.0, -4.2, -0.8], "log10_prefactor": 18.5}], "H2*": [{"step": "H2* → 2 H*", "rev-vdW-DF2": [-0.54, 0.01, 13.0, 13.1, 13.1], "r²SCAN+rVV10": [-0.6, 0.0, 13.0, 13.1, 13.1], "optB88-vdW": [-0.52, 0.03, 13.0, 13.1, 13.1], "RPBE": [-0.48, 0.02, 13.0, 13.1, 13.1], "bonds_at_the_saddle": "H–H 1.06 Å", "log10_prefactor": 13.2}, {"step": "H2* → H2(g)", "values": "as above"}], "(Cp)*": [{"step": "(Cp)* → cyclo[CCHCHCHCH]* + H*", "values": "as above"}], "CO*": [{"step": "CO* → C* + O*", "rev-vdW-DF2": [0.45, 1.7, -5.8, -2.8, -0.6], "r²SCAN+rVV10": [0.34, 1.67, -5.5, -2.5, -0.4], "optB88-vdW": [0.59, 1.78, -6.7, -3.5, -1.2], "RPBE": [0.75, 2.07, -9.8, -6.0, -3.4], "bonds_at_the_saddle": "C–O 2.04 Å", "log10_prefactor": 12.2}, {"step": "CO* → CO(g)", "values": "as above"}]}, "the_precursor_alone": {"about": "One dose and purge of the precursor on the clean face at 400 °C, in rev-vdW-DF2's simulation.", "gases_given_off_less_taken_up_per_nm2": {"CO(g)": 7.3, "H2(g)": 4.8, "RhCp(CO)2(g)": -3.6, "C2H2(g)": 0.66}, "left_on_each_nm2": {"CHCHC*": 2.9, "C2*": 2.5, "C*": 0.71, "CCHCHCHC*": 0.48}, "one_of_its_routes": "RhCp(CO)2(g) → Rh(s) + CHCHC* + 2 CO(g) + 3/2 H2(g) + C2*", "steps": [{"step": "RhCp(CO)2(g) → RhCp(CO)2*", "values": "as above"}, {"step": "RhCp(CO)2* → RhCp(CO)* + CO*", "values": "as above"}, {"step": "RhCp(CO)* → Rh(Cp)* + CO*", "values": "as above"}, {"step": "Rh(Cp)* → Rh* + (Cp)*", "values": "as above"}, {"step": "(Cp)* → cyclo[CCHCHCHCH]* + H*", "values": "as above"}, {"step": "cyclo[CCHCHCHCH]* → cyclo[CCCHCHCH]* + H*", "values": "as above"}, {"step": "cyclo[CCCHCHCH]* → CCHCHCHC*", "values": "as above"}, {"step": "CCHCHCHC* → CHCHC* + CHC*", "values": "as above"}, {"step": "CHC* → C2* + H*", "rev-vdW-DF2": [0.39, 1.05, 3.4, 5.1, 6.4], "r²SCAN+rVV10": [0.32, 1.05, 3.4, 5.2, 6.4], "optB88-vdW": [0.44, 1.11, 2.7, 4.6, 5.9], "RPBE": [0.48, 1.13, 2.5, 4.5, 5.8], "bonds_at_the_saddle": "C–H 1.56 Å", "log10_prefactor": 14.4}, {"step": "CO* → CO(g)", "times": "2", "values": "as above"}, {"step": "2 H* → H2*, with no saddle by assumption", "times": "3/2", "values": "as above"}, {"step": "H2* → H2(g)", "times": "3/2", "values": "as above"}, {"step": "Rh* → Rh(s)", "values": "as above"}]}, "by_thermodynamics": {"about": "Each reactant's most favourable overall reaction by itself or with the film, whatever its rate, among the calculated solids and this network's gases, by rev-vdW-DF2's free energy at 300 °C.", "RhCp(CO)2": {"reaction": "RhCp(CO)2(g) → Rh(s) + 19/4 C(s) + CO2(g) + 5/4 CH4(g)", "electronic energy, and free energy at 200, 300 and 400 °C with each gas at 1 bar, in eV": {"rev-vdW-DF2": [-3.49, -3.92, -4.01, -4.08], "r²SCAN+rVV10": [-3.61, -4.04, -4.12, -4.2], "optB88-vdW": [-3.52, -3.95, -4.04, -4.11], "RPBE": [-2.49, -2.91, -3.0, -3.07]}, "agreement": "The functionals agree on the sign at 300 °C, where they differ by up to 1.12 eV, or 30% of its mean size."}, "H2": "none"}, "decomposition_in_the_gas": {"method": "Single points in Gaussian bases in our DFT code, on PBE0-D3(BJ) structures, for the single steps that a search with the learned potential OrbMol-v2 found likeliest. Saddles have transition-state theory's rates, and bonds that break without one a ceiling, from rejoining at every collision. The rates are for 10 Pa of the vapour in 100 Pa of N2, and are forward ones alone, so less is lost where the products rejoin. Surfaces, chains and routes of several steps aren't counted, and can be far faster. Against 5 measured rates of silanes' and aluminium alkyls' eliminations at high pressure, the rates were off by a mean factor of 18.1 in ωB97M-V, 19.8 in PBE0-D3(BJ) and 86.0 in r²SCAN-D4. As free-energy barriers, in ωB97M-V, 8 differences between them of over 0.2 eV (0.68 on average) were 29% off, and 100% had the right sign. So ωB97M-V missed our pass mark (tenfold, with differences under 50% off and 85% right in sign). No transition metal's rate was checked, nor the slowing at low pressure. These rates aren't in the simulation.", "RhCp(CO)2": {"fastest_at_400_°C": "RhCp(CO)2 → RhCp(CO) + CO", "log10 of a ceiling on the calculated channels' forward rate per second at 200, 300 and 400 °C": {"ωB97M-V": [-5.1, -1.1, 1.8], "PBE0-D3(BJ)": [-8.3, -3.7, -0.5], "r²SCAN-D4": [-9.8, -5.0, -1.6], "ωB97M(2)": [-7.9, -3.4, -0.2], "CCSD(T)": [-7.0, -2.6, 0.5]}}, "H2": {"fastest_at_400_°C": "H2 → 2 H", "log10 of a ceiling on the calculated channels' forward rate per second at 200, 300 and 400 °C": {"ωB97M-V": [-39.8, -31.6, -25.8], "PBE0-D3(BJ)": [-38.0, -30.1, -24.5], "r²SCAN-D4": [-39.4, -31.3, -25.6], "ωB97M(2)": [-39.8, -31.6, -25.8], "CCSD(T)": [-40.2, -31.9, -26.1]}}}}, "simulated_growth": {"about": "Simulated every 25 °C. Growth is the metal's atoms a nm² in the last cycle, and counts from 0.15. It's unlimited, as in chemical vapour deposition, if it's over 30 or if a dose of the precursor by itself still deposits over a quarter as much after 200 to 1,900 s of it, on the shared steps, which lack any traps or routes that this cycle's add. That deposit may then still be changing, by tenfold or more. What one reactant deposits otherwise is named at about that share, and etching is a net loss of the metal. Such rates assume an endless supply of gas. Self-limited growth needn't be saturated, since the cycle may clear the residues that stop a reactant by itself. A window is where growth is self-limited, the metal's share of the deposit is within 9 at.% of the film's, the precursor doesn't go on depositing with its residues, and no foreign solid is named. One is named only if it's favoured at the end of every dose (in unlimited growth, of the precursor's), among the elements and the incomplete set of compounds, nearly all binary, that were calculated. The face also has to hold over one atom a nm² of each of its foreign elements, even if only in whole ligands, so a solid may be favoured within a window too. Of several, the one that gains most for each of its atoms is named, though another may be more stable. Where the cycles swing, and no solid passes that test in all of them, one that passes it in over half of them is named. Wherever growth passed those tests as self-limited, up to five cycles were also run with the precursor's dose 100 times as long, and likewise with that of any co-reactant with Al or Zn. The precursor's part of a deposit is its metal, and that co-reactant's is all the rest. Unless that part was then under 4.5 atoms a nm², or under 7.5 times the usual growth, whole runs followed with the dose 10 and 100 times as long, and one that swings gives its mean. A rise from one length to the next is steep if each usual dose's length adds over 0.15 atoms a nm², and over a quarter of the usual growth. Growth doesn't count as self-limited where that part passes 45 atoms a nm² (80 for the precursor on a metal, with a co-reactant of Si or B, or with one of Al or Zn where the precursor alone deposits under 0.15) with or after a steep rise, even if it then levels off. Where the hundredfold dose gave under 45, but over 13.5 and over 22.5 times the usual growth, a dose 1,000 times as long was run too, which counts only if its own rise is steep. All those runs start from the clean face, which a longer dose can poison sooner, so a rise can be missed. The amounts are given up to 400 °C, and not for the further runs. All four functionals put every checked deposition from a halide, a carbonyl or RuO4 too far uphill, by about half of its enthalpy's mean size, so a lack of growth, or etching, may be false even where they agree.", "doubt": "In the model all sites are alike, and each fragment and top has the best place that was found, so on this face every site can act as the step's edge, and the terraces have no paths of their own. As the precursor lands, a ligand already lets go of much of its hold on the metal, so its binding includes that, and its first barriers aren't those of the whole molecule. Whether a search finds such a form is partly chance, and can make similar precursors' binding differ by over 2 eV. The precursor's carbon has no sink in the model's main runs, so any that stays shuts the face, and limits the growth by assumption. A lack of deposition by the precursor alone, or a window's upper end, is therefore no sign that it's stable. In the other limit, if its carbon can also become graphite with no barrier, which may be too easy, the precursor alone first goes on depositing at 350 °C in rev-vdW-DF2. Only bare C atoms and chains become graphite, so any other fragments can jam the face, and delay that by over 100 K. At 325 °C in r²SCAN+rVV10 the cycles don't settle, but swing, and their mean is given. Such swings need the model's uniform layer, and may not be real.", "rev-vdW-DF2": {"outcomes": {"50 to 175 °C": "no growth of Rh", "200 to 250 °C": "no growth of Rh, with solid C favoured", "275 °C": "self-limited growth, with solid C favoured", "300 to 650 °C": "self-limited growth"}, "°C": [100, 150, 200, 250, 300, 350, 400], "Rh in a cycle": [0, 0, 0, 0, 2.7, 3.4, 3.4], "Rh from the precursor alone, with no sink for its carbon": [0, 0, 0, 0, 0, 0, 0.025], "Rh from the precursor alone, if its residues can form solids, and its carbon graphite, with no barrier": [0, 0, 0.008, 0, 0, 5.7, 5.9], "still_changing_in_the_last_cycle": "50 °C", "earlier_cycles_that_did_grow_where_the_last_doesn't,_if_ten_or_more": {"250 °C": 13}, "where_the_layer_swings_from_cycle_to_cycle_so_that_the_last_ones'_mean_is_given": "300 °C", "C left in broken ligands by its first dose": [19, 19, 19, 19, 18, 18, 17], "at_250_°C_where_the_cycles_give_no_growth": {"left_on_each_nm2": {"CHCHC*": 5.7}, "most_limiting_step": "CHCHC* → CHC* + CH*, in the dose and purge of H2. Its barrier on the bare face is 1.21 eV. Made ten times faster both ways, it raises the growth a few cycles later from 8.7e-05 to 0.00046, the most of 14 tried that pile up no residue. Over the last 20 of 200 more cycles the mean growth is 0.00094 with that haste, and 8.7e-05 without."}}, "r²SCAN+rVV10": {"outcomes": {"50 to 200 °C": "no growth of Rh", "225 to 250 °C": "no growth of Rh, with solid C favoured", "275 to 650 °C": "self-limited growth"}, "°C": [100, 150, 200, 250, 300, 350, 400], "Rh in a cycle": [0, 0, 0, 0, 1.3, 3.5, 3.5], "Rh from the precursor alone, with no sink for its carbon": [0, 0, 0, 0, 0, 0, 0], "Rh from the precursor alone, if its residues can form solids, and its carbon graphite, with no barrier": [0, 0, 0.011, 0, 0, 0, 5.7], "still_changing_in_the_last_cycle": "75 °C", "where_the_layer_swings_from_cycle_to_cycle_so_that_the_last_ones'_mean_is_given": "325 °C", "C left in broken ligands by its first dose": [15, 19, 19, 19, 18, 18, 17], "at_250_°C_where_the_cycles_give_no_growth": {"left_on_each_nm2": {"CHCHC*": 5.7}, "most_limiting_step": "None was found within a few cycles, but making CHCHC* → CHC* + CH* ten times faster both ways helps later. Over the last 20 of 200 more cycles the mean growth is 3.4e-05 with that haste, and 4.1e-06 without. No other step was followed so long."}}, "optB88-vdW": {"outcomes": {"50 to 175 °C": "no growth of Rh", "200 to 225 °C": "no growth of Rh, with solid C favoured", "250 to 275 °C": "self-limited growth, with solid C favoured", "300 to 650 °C": "self-limited growth"}, "°C": [100, 150, 200, 250, 300, 350, 400], "Rh in a cycle": [0, 0, 0, 0.54, 3.6, 3.9, 3.8], "Rh from the precursor alone, with no sink for its carbon": [0, 0, 0, 0, 0, 0.0073, 0.031], "Rh from the precursor alone, if its residues can form solids, and its carbon graphite, with no barrier": [0, 0, 0.0061, 0, 0, 5.7, 5.8], "still_changing_in_the_last_cycle": "50 and 200 °C", "earlier_cycles_that_did_grow_where_the_last_doesn't,_if_ten_or_more": {"50 °C": 48, "75 °C": 14}, "C left in broken ligands by its first dose": [19, 19, 19, 19, 18, 17, 17], "at_225_°C_where_the_cycles_give_no_growth": {"left_on_each_nm2": {"CHCHC*": 5.7}, "most_limiting_step": "None was found within a few cycles, but making CHCHC* → CHC* + CH* ten times faster both ways helps later. Over the last 20 of 200 more cycles the mean growth is 4.1e-05 with that haste, and 4.8e-06 without. No other step was followed so long."}}, "RPBE": {"outcomes": {"50 °C": "self-limited growth", "75 to 175 °C": "no growth of Rh", "200 to 650 °C": "self-limited growth"}, "°C": [100, 150, 200, 250, 300, 350, 400], "Rh in a cycle": [0.045, 0, 3.0, 3.2, 3.0, 2.8, 2.6], "Rh from the precursor alone, with no sink for its carbon": [0, 0.008, 0, 0, 0, 0.011, 0], "Rh from the precursor alone, if its residues can form solids, and its carbon graphite, with no barrier": [0.011, 0, 0, 0, 7.2, 6.4, 8.7], "still_changing_in_the_last_cycle": "75 and 125 °C", "earlier_cycles_that_did_grow_where_the_last_doesn't,_if_ten_or_more": {"75 °C": 64, "125 °C": 20, "150 °C": 19, "175 °C": 26}, "C left in broken ligands by its first dose": [5.0, 14, 14, 14, 14, 14, 12]}, "rev-vdW-DF2, if every adsorbate crowds every other": {"50 °C": "self-limited growth", "75 °C": "no growth of Rh", "100 to 325 °C": "no growth of Rh, with solid C favoured", "350 to 450 °C": "self-limited growth, with solid C favoured", "475 to 525 °C": "growth, with solid C favoured; the deposit rises steeply with a longer dose of RhCp(CO)2, to several layers", "550 to 650 °C": "self-limited growth, with solid C favoured"}}, "one_simulated_cycle": {"about": "Cycle 4 of rev-vdW-DF2's simulation at 350 °C, on each nm². Only the largest amounts are given.", "doses": [{"dose": "RhCp(CO)2", "gases_given_off_less_taken_up": {"CO(g)": 6.8, "H2(g)": 4.0, "RhCp(CO)2(g)": -3.4, "C2H2(g)": 0.3, "CpH(g)": 0.01}, "left_after_its_purge": {"CHCHC*": 2.4, "C2*": 1.9, "CCHCHCHC*": 1.2, "C*": 0.47}}, {"dose": "H2", "gases_given_off_less_taken_up": {"H2(g)": -26, "CH4(g)": 14, "C2H4(g)": 0.88, "C2H2(g)": 0.21, "CpH(g)": 0.014}, "left_after_its_purge": {"C*": 0.96}}]}, "simulated_window_up_to_400_°C": {"rev-vdW-DF2": "300 to 400 °C", "r²SCAN+rVV10": "275 to 400 °C", "optB88-vdW": "300 to 400 °C", "RPBE": "50 and 200 to 400 °C", "agreement": "All have one, and share 300 to 400 °C.", "rev-vdW-DF2, if every adsorbate crowds every other": "50 °C", "what the precursor's own deposition leaves of each window if its carbon can also become graphite with no barrier": {"rev-vdW-DF2": "300 to 325 °C", "r²SCAN+rVV10": "275 to 375 °C", "optB88-vdW": "300 to 325 °C", "RPBE": "50 and 200 to 275 °C"}, "caveat": "Within rev-vdW-DF2's window, a long dose of the precursor by itself favours solid C. It might go on decomposing on that solid, which the model can't show, so a real window may end far lower.", "solids_within_a_cycle": "At 350 °C rev-vdW-DF2 favours solid C after RhCp(CO)2, by 1.16 eV an atom. The model keeps such atoms on top, for another dose to remove, so a real film may be less pure, or that solid.", "self-limited growth, without the window's other conditions": {"rev-vdW-DF2": "275 to 400 °C", "r²SCAN+rVV10": "275 to 400 °C", "optB88-vdW": "250 to 400 °C", "RPBE": "50 and 200 to 400 °C"}}}